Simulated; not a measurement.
{"formula": "C14H26N2O8", "space_group": "C2", "property": "band gap", "method": {"name": "HSE06, without phonons or spin–orbit coupling, but for the values that name the coupling", "program": "dft", "known_error": "In our tests on crystals of molecules or rare-gas atoms, HSE06's gap was 2 to 4.6 eV narrower than our G₀W₀'s and 3.8 narrower than one measured band gap, though 0.3 above one edge of absorption."}, "notes": ["Coordinates of k are in the reciprocal axes of the conventional cell."], "structure": {"cell": {"a": 22.332, "b": 7.022, "c": 5.219, "beta": 90.4}, "sites": [["C", "4c", 0.0086, 0, 0.1227], ["C", "4c", 0.0726, 0.4644, 0.8535], ["C", "4c", 0.072, 0.0198, 0.2002], ["C", "4c", 0.1373, 0.531, 0.8275], ["C", "4c", 0.1454, 0.6452, 0.5823], ["C", "4c", 0.1818, 0.3641, 0.8514], ["C", "4c", 0.2425, 0.432, 0.9514], ["H", "4c", 0.0238, 1.0084, 0.7236], ["H", "4c", 0.0424, 0.5864, 0.8367], ["H", "4c", 0.0647, 0.3979, 1.0397], ["H", "4c", 0.0603, 0.3624, 0.7038], ["H", "4c", 0.1183, 0.7741, 0.5919], ["H", "4c", 0.1475, 0.624, 0.99], ["H", "4c", 0.1309, 0.5637, 0.4142], ["H", "4c", 0.1554, 0.9667, 0.1099], ["H", "4c", 0.1493, 0.2073, 0.5334], ["H", "4c", 0.1648, 0.2626, 0.9914], ["H", "4c", 0.1916, 0.6894, 0.5535], ["H", "4c", 0.2109, 0.3365, 0.4692], ["H", "4c", 0.2148, 0.1361, 0.6494], ["O", "4c", 0.0844, 0.0958, 0.4068], ["O", "4c", 0.1114, 0.9576, 0.0369], ["O", "4c", 0.2166, 0.9607, 0.2103], ["O", "4c", 0.2464, 0.4579, 0.1886], ["N", "4c", 0.1894, 0.2569, 0.608]], "relaxed_in": "r²SCAN+rVV10", "starting_structure": "a measured one from the Crystallography Open Database"}, "values": {"band_gap_eV": 4.55, "gap_type": "indirect", "valence_top_at": "Γ", "conduction_bottom_at": "zone-boundary point k = (0, 0, 0.5)", "least_direct_gap_eV": 4.61, "least_direct_gap_at": "zone-boundary point k = (1, 0, −0.5)", "band_gap_with_spin_orbit_eV": 4.55}, "ground_state": {"method": "r²SCAN+rVV10", "program": "dft", "energy_above_hull_meV_per_atom": 109, "band_gap_eV": 3.31, "magnetic_order": "none"}, "notes_on_the_results": {"notes": ["Spin–orbit coupling doesn't change the gap in r²SCAN on this structure, and so is taken not to change HSE06's.", "The remaining notes are on the crystal's structure and ground state.", "Its volume ends 6% smaller than in the measured structure from which it began. The calculation leaves out thermal and zero-point expansion."]}, "run_times": {"this_property": ["HSE06 single point with band energies (50 atoms, 12 k-points, bands at 5 k-points): 37 s on 16 vCPUs (Intel Xeon).", "r²SCAN single point, 2 runs (50 atoms): 9 s (25 k-points) and 21 s (96 k-points) on 16 vCPUs.", "r²SCAN single point with band energies, 3 runs (50 atoms, 25 k-points): from 12 s (bands at 55 k-points) to 22 s (bands at 41 k-points) on 16 vCPUs, summing to 49 s.", "r²SCAN+SOC single point with band energies (50 atoms, 25 k-points, with a search for the band edges over many further k-points): 96 s on 16 vCPUs (Intel Xeon).", "Together these used 57 vCPU-minutes.", "Of these, the runs added for a study of the band edges with spin–orbit coupling (methods run: r²SCAN, r²SCAN+SOC) used 47 vCPU-minutes.", "A calculation may also rest on runs that weren't added for it."]}}